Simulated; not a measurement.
{"formula": "BaIrO3", "space_group": "Pm-3m", "property": "sound speeds, the Debye temperature, and rough estimates of the thermal conductivity", "method": {"name": "Christoffel's equation for sound, starting from the crystal as relaxed in PBE", "program": "dft", "run_in": "PBE", "by_quantity": ["Debye temperature, longitudinal speed of sound, transverse speed of sound: PBE, from the elastic constants"], "in_general": "The elastic constants, from strained cells in the ground state's own method, give the speeds and the Debye temperature. Cahill's model gives the conductivity of a glass, and Slack's formula a rough one for the crystal, with no scattering calculated and the anharmonicity guessed from Poisson's ratio. In our test on 51 measured crystals, with r²SCAN's elastic constants, Slack's was typically off by a factor of 2.6, either way. The ground state's own program gives the stresses. Our own scripts fit the elastic constants to them, and apply the published formulas."}, "structure": {"cell": {"a": 4.06}, "sites": [["Ba", "1a", 0, 0, 0], ["Ir", "1b", 0.5, 0.5, 0.5], ["O", "3c", 0, 0.5, 0.5]], "relaxed_in": "PBE", "starting_structure": "a calculated one from the Materials Project"}, "values": {"longitudinal_sound_speed_of_a_polycrystal_in_km/s": 5.09, "shear_sound_speed_of_a_polycrystal_in_km/s": 2.54, "Debye_mean_of_the_sound_speeds_in_km/s": 2.85, "highest_sound_speed_in_any_direction_in_km/s": 5.23, "lowest_sound_speed_in_any_direction_in_km/s": 2.26, "acoustic_impedance_of_a_polycrystal_in_MRayl": 47.7, "Debye_temperature_from_the_elastic_constants_in_K": 357, "least_lattice_thermal_conductivity_at_300_K_by_Cahill's_model_in_W/(m_K)": 0.9, "lattice_thermal_conductivity_at_300_K_by_Slack's_formula_in_W/(m_K)": null}, "notes_on_the_results": {"notes": ["Sound, from the elastic constants by the DFT code's PBE: in a polycrystal 5.09 km/s lengthwise and 2.54 in shear, from a bulk modulus of 162 GPa, a shear modulus of 60.7 GPa and a density of 9.37 g/cm³. Its acoustic impedance is 47.7 MRayl.", "The three waves' speeds in km/s are 4.91, 2.75 and 2.75 along a. Over all directions they range from 2.26 to 5.23.", "Debye temperature: 357 K, from a mean speed of 2.85 km/s, which is over the single crystal's directions and weights the slowest waves most.", "Cahill's model gives 0.90 W/(m K) at 300 K for the conductivity that its lattice would have as a glass, which is roughly the least that it could have.", "In PBE it is a metal, whose electrons carry and scatter heat, so Slack's estimate is left out."]}, "run_times": {"this_calculation": ["PBE relaxation in a fixed cell for the elastic constants, 2 runs (5 atoms, 17×17×17 k-mesh, 1 step): 4 to 5 s each on 16 vCPUs (AMD EPYC)."]}}